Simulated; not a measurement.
{"material": "amorphous Ca₄₀Si₃₈Al₂₂ oxide", "nominal_atomic_percent": {"Al": 8.84, "Ca": 16.06, "O": 59.84, "Si": 15.26}, "how_its_cells_were_made": "The learned potential PET-MAD-S 1.6 cooled 6 melts of about 99 atoms (starting temperature 3700 to 4200 K) at 82 to 91 K/ps, with its pressure corrected to DFT's, to 45% of their starting temperature, and then to 300 K in a few ps. VASP, in r²SCAN+rVV10 without spin, then relaxed each glass's atoms and volume at 0 K. Springs kept the hot anions from pairing. So fast a quench leaves more disorder than a real glass has, and the composition may really crystallise or unmix.", "cells": 6, "density": {"method": "The volume that VASP's r²SCAN+rVV10 gave after the learned potential's quench.", "known_error": "It was 4% from the measured density (root mean square) in 45 oxide glasses and dense films.", "g_per_cm3": 2.76}, "thermal_conductivity": {"method": "Calculated by the harmonic theory of Allen and Feldman, in r²SCAN+rVV10 without spin, by our plane-wave PAW DFT code. That relaxed each cell's atoms again at its volume, to 0.003 eV/Å, and found its force constants by perturbation theory, at 500 eV and Γ. They were interpolated to 4×4×4 wavevectors, with the long-ranged forces of the Born charges. A mode's diffusivity sums its couplings to the others by the heat flux, and we gave that sum's delta function a Gaussian's standard deviation of 1.2 to 1.3 meV, which is four spacings of the lower half of the modes. The modes have Bose–Einstein statistics, and the structure is frozen at every temperature. Anharmonicity, the long free paths of sound waves, any electrons' heat and a film's interfaces are left out.", "known_error": "It usually reads low, and it failed its check on films. For about 55 bulk oxide glasses at room temperature, it gave a median 0.8 of the measured value, and 0.65 to 1.1 for eight in ten. About a quarter of those were measured as diffusivities, which we multiplied by our own heat capacities. For 19 oxide and nitride films the median was 0.8 too, but that range was 0.5 to 1.6, and it predicted the changes between one laboratory's films no better than assuming none. In–Zn and In–Ga–Zn oxides read 0.45 to 0.75, and no oxide of Hf or Zr could be checked. Other temperatures are nearly unchecked, and the cold values can be much lower still, as Si₃N₄'s was at 100 K.", "numerical_tests": "In tests on three to fourteen oxide cells each, other k-points, a higher cutoff or HSE06 moved the value at 300 K by under 2%. Twice the atoms moved Al₂O₃'s by 2%, and SiO₂'s by −1 ± 8%. VASP's force constants, with our own sum, agreed within 3% in two cells.", "cautions": ["Some of these results are doubtful; see the notes after them."], "at_300_k_w_per_m_k": 0.87, "its_standard_error_over_the_cells": 0.02, "by_cell_at_300_k_w_per_m_k": {"1": 0.865, "2": 0.822, "3": 0.875, "4": 0.924, "5": 0.835, "6": 0.896}, "thermal_diffusivity_at_300_k_mm2_per_s": 0.425, "by_temperature_w_per_m_k": {"100 K": 0.469, "150 K": 0.637, "200 K": 0.745, "250 K": 0.818, "300 K": 0.87, "400 K": 0.937, "500 K": 0.977, "600 K": 1.0}, "notes_on_the_results": {"cautions": ["In cell 6, some interpolated modes away from Γ are imaginary, and are left out."]}}, "minimum_thermal_conductivity": {"method": "Cahill and Pohl's formula, for comparison, with the speeds of sound from Voigt's averages of VASP's r²SCAN+rVV10 elastic constants. For those a learned potential proposed how the ions follow a strain.", "known_error": "For about 75 oxides and nitrides, the value at 300 K was a median 1.0 times the measured one, and 0.7 to 1.6 for eight in ten. Such cells' Young's moduli average about a fifth under the measured ones, so the speeds are probably a tenth low.", "longitudinal_and_transverse_speeds_km_per_s": [6.02, 3.3], "at_300_k_w_per_m_k": 1.1, "at_high_temperature_w_per_m_k": 1.2}, "thermodynamics": {"method": "Our harmonic sums over the same r²SCAN+rVV10 modes of our DFT code, at constant volume.", "known_error": "They weren't checked against measurements. They leave out anharmonicity, expansion, the glass transition and the configurational entropy.", "heat_capacity_j_per_g_k": {"100 K": 0.289, "150 K": 0.445, "200 K": 0.568, "250 K": 0.664, "300 K": 0.741, "400 K": 0.851, "500 K": 0.92, "600 K": 0.966}, "vibrational_entropy_at_300_k_j_per_k_and_mole_of_atoms": 16.8, "zero_point_energy_mev_per_atom": 85.8}, "vibrations": {"method": "Our sums over the same harmonic r²SCAN+rVV10 modes and Allen–Feldman diffusivities of our DFT code, with the cells pooled. A participation ratio is 1 where all atoms share a mode's energy equally.", "known_error": "They weren't checked against measurements. In four cells of various glasses, VASP's wavenumbers agreed within about 5 cm⁻¹ (root mean square). So small a cell describes the lowest band poorly, and overstates a localised mode's participation ratio.", "columns": ["per cent of the modes", "their mean diffusivity in mm²/s", "per cent of the conductivity at 300 K", "their mean participation ratio at Γ", "per cent of the infrared intensity at Γ, by the Born charges of every cell"], "by_wavenumber_per_cm": {"0 to 100": [6.0, 0.862, 17.8, 0.36, 0.8], "100 to 200": [16.4, 0.605, 33.1, 0.41, 3.5], "200 to 300": [16.3, 0.451, 22.9, 0.43, 7.5], "300 to 400": [13.5, 0.318, 12.0, 0.43, 9.1], "400 to 500": [11.4, 0.265, 7.3, 0.38, 11.2], "500 to 600": [7.2, 0.19, 2.8, 0.32, 5.3], "600 to 700": [5.6, 0.161, 1.5, 0.25, 5.1], "700 to 800": [4.6, 0.114, 0.7, 0.17, 6.5], "800 to 900": [4.6, 0.081, 0.4, 0.09, 13.7], "900 to 1000": [7.4, 0.147, 0.8, 0.16, 20.9], "1000 to 1100": [5.9, 0.21, 0.7, 0.14, 13.7], "1100 to 1200": [1.1, 0.149, 0.1, 0.06, 2.6], "1200 to 1300": [0.1, 0.048, 0.0, 0.02, 0.2]}}, "dielectric_response": {"method": "Perturbation theory in r²SCAN+rVV10 by our DFT code, on a shifted 2×2×2 mesh, with the ions' part from the harmonic modes at Γ. One soft mode can dominate that part in a cell, so these are medians over every cell.", "known_error": "These weren't themselves checked against measurements. In 356 oxide cells both constants were a median 2% above those of a method in VASP, whose static constant erred by about 25% against measured oxides. That one was 1.6 to 1.8 times too high for five of nine films with much La or Zr, and only 0.4 to 0.6 of the four highest measured constants, those of Nb₂O₅, SrTa₂O₆, LaLuO₃ and a bismuth borate.", "electronic_dielectric_constant": 2.66, "static_dielectric_constant": 8.47, "mean_born_charges_e": {"Al": 2.61, "Ca": 2.35, "O": -1.78, "Si": 3.01}}, "run_times": ["r²SCAN+rVV10 relaxation, perturbation theory with a field and Allen–Feldman sums in our DFT code, 6 runs (97 to 102 atoms): 417 to 490 s each on 16 vCPUs (AMD EPYC)."]}